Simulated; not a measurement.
{"formula": "Mg2TaN3", "space_group": "Cmc2_1", "property": "elastic stiffness", "method": {"name": "r²SCAN, from the stresses under strains of about 1% with the atoms relaxed, at 0 K", "program": "dft", "known_error": "In our tests of r²SCAN on semiconductors and insulators without moments, the bulk modulus was typically 6% from the measured one (167 crystals), and the shear modulus 4%, mostly too high (57)."}, "notes": ["The constants are the independent ones, in Voigt's notation, with x along a and y in the plane of a and b.", "The first three moduli are a polycrystal's, as Hill's means of Reuss's and Voigt's bounds, and they give the sound speeds and the Debye temperature. The hydrostatic bulk modulus is a single crystal's, in the limit of zero pressure. The minimum conductivity is Cahill's estimate of what vibrations alone would carry in the same solid fully disordered, at high temperature, and isn't the crystal's.", "An elastically stable crystal can still have unstable vibrations.", "The values leave out spin–orbit coupling.", "The remaining notes are on the crystal's structure and ground state.", "The gap in r²SCAN is typically 20 to 30% too narrow, by our tests."], "structure": {"cell": {"a": 10.123, "b": 5.94, "c": 5.259}, "sites": [["Mg", "8b", 0.1696, 0.1612, 0], ["Ta", "4a", 0, 0.3321, 0.4995], ["N", "4a", 0, 0.3498, 0.876], ["N", "8b", 0.1557, 0.176, 0.3994]], "relaxed_in": "r²SCAN", "starting_structure": "a calculated one from the Materials Project"}, "values": {"bulk_modulus_GPa": 130, "shear_modulus_GPa": 57.5, "young_modulus_GPa": 150, "poisson_ratio": 0.31, "elastically_stable": true, "elastic_constants_GPa": {"C11": 229, "C12": 94.1, "C13": 95.7, "C22": 229, "C23": 110, "C33": 143, "C44": 74.3, "C55": 73.0, "C66": 56.3}, "density_g_per_cm3": 5.7, "hydrostatic_bulk_modulus_GPa": 126, "bulk_modulus_bounds_GPa": [126, 133], "shear_modulus_bounds_GPa": [54.2, 60.8], "universal_anisotropy_index": 0.66, "bulk_over_shear_modulus": 2.26, "young_moduli_along_x_y_z_GPa": [162, 142, 76.3], "linear_compressibilities_along_x_y_z_per_TPa": [1.84, 1.32, 4.75], "longitudinal_sound_speed_km_per_s": 6.02, "transverse_sound_speed_km_per_s": 3.17, "mean_sound_speed_km_per_s": 3.55, "debye_temperature_K": 447, "minimum_lattice_thermal_conductivity_W_per_m_K": 1.2}, "ground_state": {"method": "r²SCAN", "program": "dft", "energy_above_hull_meV_per_atom": 53, "magnetic_order": "none"}, "notes_on_the_results": {"notes": ["The remaining notes are on the crystal's structure and ground state.", "The crystal lies 53 meV per atom above another structure of this formula, one built by analogy with a form of Mg₂NbN₃, in space group C2/m."]}, "run_times": {"this_property": ["r²SCAN relaxation in a fixed cell for the elastic constants, 6 runs (12 atoms, 120 k-points): from 20 s (5 steps) to 56 s (4 steps) on 4 vCPUs, summing to 3.3 min."]}}